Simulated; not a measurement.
{"formula": "Co5Pd", "space_group": "Cmmm", "property": "optical response and colour of a metal", "method": {"name": "r²SCAN", "program": "dft", "known_error": "In our tests on 21 metals, its reflectance near 633 nm missed the measured one by 4 percentage points in the median, but by 19 to 28 in copper, TiN and AuAl₂, and in an earlier test by 38 in VN."}, "notes": ["The spectrum is that of independent particles, without local fields or spin–orbit coupling. The free electrons' damping isn't calculated, but taken as 0.1 eV. The transitions between bands are smeared by 0.1 eV, and their lifetimes, which would smooth peaks and dips, are left out.", "A reflectance is a flat surface's at normal incidence, and the colour is that of its mirror reflection in daylight. They and ε are means over polarisations. The film is free-standing and has that mean ε, and the sunlight is AM1.5G. The sphere is far smaller than the wavelength, and a value for a range is a mean over photon energy.", "These are the figures of the magnetic order that is given, and can change much with that order. The plasma energy and colour can be far off if the moments are false.", "The lowest plasmon is taken as the first energy at which ε₁ rises through zero with an ε₂ under 2, or under 5 if that zero is sharp.", "The remaining notes are on the crystal's structure and ground state.", "r²SCAN puts the magnetic metals Cr, Fe and Co too low in energy beside many of their compounds, so one that has been made can seem unstable, most of all where that element is among its competing phases.", "r²SCAN can give a metal moments that are too large, or that the real one lacks, and can choose the wrong order."], "values": {"unscreened_plasma_energy_of_free_electrons_eV": 6.83, "least_unscreened_plasma_energy_over_polarisations_eV": 6.62, "polarisation_of_plasmon_and_onset": "none, as they are those of the mean ε", "lowest_plasmon_eV": null, "interband_onset_eV": null, "reflectance_percent": {"450 nm": 64, "550 nm": 63, "633 nm": 66, "650 nm": 66}, "permittivity_at_633_nm": {"ε1": -11, "ε2": 23}, "interband_ε2": {"0.5 eV": 69, "0.75 eV": 43, "1 eV": 37, "1.25 eV": 29, "1.5 eV": 23, "2 eV": 22, "3 eV": 12, "5 eV": 5.5}, "plasmonic_quality_−ε1/ε2_at_633_nm": 0.46, "colour_CIELAB": {"L*": 84, "a*": 1, "b*": 0, "C*": 1}, "sunlight_absorbed_by_an_opaque_piece_percent": 29, "daylight_through_a_10_nm_film_percent": 20, "width_of_hyperbolic_range_eV": 0.0, "absorption_of_a_small_sphere_in_water_um2_per_um3": {"400 to 700 nm": 14, "700 to 1350 nm": 3.8}, "mean_interband_ε2_from_800_to_2500_nm": 38}, "structure": {"cell": {"a": 3.624, "b": 10.583, "c": 3.635}, "sites": [["Co", "2a", 0, 0, 0], ["Co", "4i", 0, 0.3286, 0], ["Co", "4j", 0, 0.172, 0.5], ["Pd", "2c", 0.5, 0, 0.5]], "relaxed_in": "r²SCAN", "starting_structure": "a calculated one from the Alexandria database"}, "ground_state": {"method": "r²SCAN", "program": "dft", "energy_above_hull_meV_per_atom": 55, "magnetic_order": "ferromagnetic"}, "notes_on_the_results": {"notes": ["The free electrons' plasma energy is 6.83 eV (6.9 along a, 6.6 along b and 7.0 along c). The mean ε₁ first rises through zero at 10.21 eV, but with an ε₂ of 2.2 that is too damped to count as a plasmon. With such a loss a zero counts only if its width is under a fifth of its energy, and this one's width is more than that energy. The mean ε has no plasmon up to 24 eV.", "The mean ε₂ of the transitions between bands is already over 1 at 0.3 eV, the lowest energy that is looked at, so no onset is given.", "At 633 nm, depending on the polarisation, it reflects 65% along a, 68% along b and 65% along c, a contrast of 3 points.", "The absorption of a small sphere of it in water has no strong, clear peak between 0.5 and 5 eV, but rises to 98 μm² per μm³ by 5 eV. The sphere's plasmon needs ε₁ near −3.5 and a small ε₂."]}, "run_times": {"this_property": ["r²SCAN single point with independent-particle optics (6 atoms, 1,344 k-points, 672-point k-mesh for the optics, 112 bands, k·p interpolation between the k-points, spin-polarised): 3.5 min on 4 vCPUs (AMD EPYC)."]}}